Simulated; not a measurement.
{"formula": "Na2CuP2O7", "space_group": "C2/c", "property": "magnetic ordering temperature, exchange couplings and magnons", "method": {"name": "r²SCAN+U (U = 3 eV on Cu) fit to collinear orders' energies, with a classical Monte Carlo", "program": "The DFT code and UppASD 6.0.2", "known_error": "Our tests had too few crystals with such spins to give its error."}, "notes": ["These values belong to the calculated collinear order, which may well not be the real one, and another order would have others.", "The couplings are from the energies of collinear orders, with the relaxed crystal held. 16 runs were made, in cells of up to 48 atoms. The k-meshes have 18 to 36 points.", "Without a U, this fit gave KCuF₃ five times its measured temperature, so with spins on Cu its temperatures may be far too high.", "The model leaves out anisotropy, which can hold a collinear order against a small gain.", "The Curie–Weiss temperature is much rougher than an ordering temperature, and can have the wrong sign where couplings compete.", "A coupling's neighbours are the number of such pairs that an atom of its first site has, on average.", "With the same couplings, quantum spins S would have mean-field and Curie–Weiss temperatures (S + 1)/S times as large as these classical ones.", "With a U the couplings and magnons may still be too strong. Classical spins order too low, which can hide that in the temperature.", "The remaining notes are on the crystal's structure and ground state.", "In our tests on ten oxides and oxychlorides of divalent Cu, the gap in r²SCAN with a U missed measured ones by 0.4 eV on average, and was from 1.0 too narrow to 0.4 too wide.", "r²SCAN+U can choose the wrong magnetic order, or give one to a crystal that really has none."], "caution": "Some of these results are doubtful; see the notes after them.", "values": {"neel_temperature_K": null, "mean_field_temperature_K": null, "curie_weiss_temperature_K": -8.9, "model_keeps_the_order": false, "magnon_bandwidth_meV": null, "mean_spins_with_what_they_induce_μB": {"Cu": 1.0}, "chief_couplings": [{"pair": "Cu–Cu", "distance_Å": 4.0, "neighbours": 2, "spins": "opposed", "J_meV": -1.13}, {"pair": "Cu–Cu", "distance_Å": 7.0, "neighbours": 4, "spins": "opposed", "J_meV": -0.01}, {"pair": "Cu–Cu", "distance_Å": 7.29, "neighbours": 4, "spins": "opposed", "J_meV": 0.0}, {"pair": "Cu–Cu", "distance_Å": 7.85, "neighbours": 2, "spins": "parallel", "J_meV": -0.01}]}, "structure": {"cell": {"a": 14.602, "b": 5.741, "c": 8.003, "beta": 114.71}, "sites": [["Na", "8f", 0.2293, 0.1394, 0.2984], ["Cu", "4a", 0, 0, 0], ["P", "8f", 0.1053, 0.3424, 0.8446], ["O", "4e", 0, 0.5174, 0.25], ["O", "8f", 0.1017, 0.2166, 0.0102], ["O", "8f", 0.1086, 0.1684, 0.7006], ["O", "8f", 0.1892, 0.4838, 0.3984]], "relaxed_in": "r²SCAN+U (U = 3 eV on Cu)", "starting_structure": "a measured one from the Crystallography Open Database"}, "ground_state": {"method": "r²SCAN+U", "program": "dft", "energy_above_hull_meV_per_atom": 0, "magnetic_order": "antiferromagnetic"}, "notes_on_the_results": {"notes": ["They are fitted to E = −Σ J e·e over pairs of unit vectors, so a positive J favours parallel spins. There are 7 couplings, out to 8.0 Å, which take in those of longer bonds. Of the couplings, 3 are too small to tell from none, and taken as none. The fit misses the energies by 0.00 meV per spin, where those energies span 2.3 meV per spin.", "All of one atom's couplings add up to: Cu +2.26 meV. In such a sum each counts as positive where it favours this order. In the model, parallel spins lie 2.3 meV per spin above this order, with the structure held.", "Cooled in UppASD, the model ends in another collinear order, 0.02 meV per spin below this order. That gain is 1.7% of the cooled state's energy. In that state the Cu–Cu pairs at 7.29 Å that are opposed in this order have a mean cosine of +1.00, and the Cu–Cu pairs at 7.85 Å that are parallel in this order have a mean cosine of −1.00.", "In a classical Monte Carlo (UppASD) the cooled state orders at 1.7 K, against 8.9 K in mean field. Since that state isn't the collinear order that was calculated, neither of its temperatures is given as a value. Its couplings of over a twentieth of the strongest join the spins only into chains. The Monte Carlo's figure then rests on what little holds the order together, and on the shape of the sample that was simulated, so it isn't given as a value. Whether and where the real crystal orders would also depend on quantum fluctuations and on the anisotropy, which is left out.", "The remaining notes are on the crystal's structure and ground state.", "In rougher runs, whose k-points may differ, another magnetic order has nearly the lowest one's energy, and a gap in r²SCAN+U that is about 0.3 eV narrower."]}, "run_times": {"this_property": ["r²SCAN+U single point, 16 runs (spin-polarised): from 9 s (24 atoms, 36 k-points) to 31 s (48 atoms, 18 k-points) on 16 vCPUs (AMD EPYC), summing to 5.4 min.", "UppASD, classical Heisenberg Monte Carlo temperature scan with the model's ground state (2 spins and 12 couplings per cell, supercells of some thousands of spins): 35 s on 16 vCPUs (AMD EPYC).", "Together these used 95 vCPU-minutes."]}}